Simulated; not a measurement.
{"formula": "YPO4", "space_group": "I4_1/amd", "property": "point defect", "of": {"defect": "La on Y's site"}, "method": {"name": "HSE06 supercell at one k-point, with the atoms held where r²SCAN left them after a search in PBEsol, and corrected for its size", "program": "VASP 6.6.1, with our DFT code for the band gap and the permittivities, and pydefect 0.10.1 for the correction", "known_error": "This sort of defect wasn't checked systematically, but donors' levels deeper than 0.1 eV were 0.3 eV from measured ones on average, and anion vacancies' 0.5 eV."}, "notes": ["Charges from +2 to −2 were calculated, in a supercell of 72 atoms whose images lie 9.8 Å apart. There, at one mean-value k-point, away from Γ, VASP relaxed 15 defect structures with PBEsol, and then, with r²SCAN, the best at each charge that the defect held. A relaxation stops, often at its first step in the second functional, once it is predicted to gain under 4 meV more in the first or 8 meV in the second, and that gain is counted. One that runs out of steps may have up to 50 meV left. The size correction (after Kumagai and Oba) uses a static permittivity of 8.2 to 9.3 by axis.", "An electron that might trap itself beside it wasn't sought.", "The remaining notes are on the crystal's structure and ground state.", "The gap in r²SCAN is typically 20 to 30% too narrow, by our tests."], "caution": "Some of these results are doubtful; see the notes after them.", "values": {"stable_charges": null, "transition_levels": null}, "structure": {"origin_choice": 2, "cell": {"a": 6.904, "c": 6.026}, "sites": [["Y", "4a", 0, 0.75, 0.125], ["P", "4b", 0, 0.25, 0.375], ["O", "16h", 0, 0.0754, 0.2157]], "relaxed_in": "r²SCAN", "starting_structure": "a measured one from the Crystallography Open Database"}, "ground_state": {"method": "r²SCAN", "program": "our DFT code", "energy_above_hull_meV_per_atom": 0, "magnetic_order": "none"}, "notes_on_the_results": {"notes": ["VASP then ran HSE06 on three of the defect's structures and on the perfect cell, with the atoms held. Those are the states that were stable in r²SCAN or might become so, with any other spin that lay lowest in PBEsol but that neither of the two could hold, and the hybrid hasn't tested any other charge. The valence-band top is the perfect cell's highest level, moved by r²SCAN's step from its k-point to the true top, and the gap of 7.8 eV is HSE06's by our DFT code.", "Its levels in HSE06 aren't settled, since the study in r²SCAN, with self-interaction taken out, traps a hole on it, and the hybrid binds it less than that study does, and by under 0.6 eV if at all, on a structure from that study.", "Counting from the valence-band top, the study from r²SCAN's energies, in the same gap, has (+1/0) at 0.53 eV. That study's energy at a charge of +1 isn't plain r²SCAN's, whose self-interaction tends to spread a carrier. The trapped hole's energy is taken from its orbital, as calculated in the same structure without that carrier. Not all of that study's levels are settled.", "These further numbers aren't settled. By HSE06's own states, at +1, 0 and −1, (+1/0) lies 0.18 eV inside the valence band, and the charge is 0 throughout the gap.", "The remaining notes are on the crystal's structure and ground state.", "Learned potentials relaxed some other structures of this formula and put them higher, and DFT didn't calculate them, so one may still be lower."]}, "run_times": {"this_property": ["Our DFT code, r²SCAN single point (12 atoms, 4×4×4 k-mesh): 6 s on 4 vCPUs (AMD EPYC).", "Our DFT code, HSE06 single point with band energies (12 atoms, 32 k-points, bands at 3 k-points): 19 s on 16 vCPUs (AMD EPYC).", "Our DFT code, r²SCAN single point with band energies (12 atoms, 5×5×5 k-mesh, bands at 4 k-points): 7 s on 4 vCPUs (AMD EPYC).", "Our DFT code, r²SCAN DFPT Γ-point phonons, permittivity and Born charges with their ground state (12 atoms, 4×4×4 k-mesh, further k-points of its own for the field's response): 24 s on 16 vCPUs (Intel Xeon).", "pydefect, finite-size charge corrections, 20 runs: 2 to 3 s each on 4 vCPUs (AMD EPYC), summing to 48 s.", "Its runs, timed or not, include those on the perfect crystal, and the semilocal search for the defect's structures."]}}